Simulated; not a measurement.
{"series": "Ions by the loss of tBu from As(tBu)X2, in the gas", "what_changes": "the ligand X", "about": "These values are gathered from the members' own records, and the series may have further members that aren't given here. A pair of members is compared in the methods that have both. The methods disagree on it if two put it in opposite orders, each by more than any stated margin, and it's otherwise too close to tell if one is within that margin. Signs are counted likewise. A percentage is null where the mean size is within the margin. Agreement between methods doesn't show that they're right.", "quantities": [{"quantity": "the threshold at 0 K of dissociative attachment, with the electron on what is lost, in eV", "methods_and_checks": ["A threshold is the least energy that an electron has to bring for the parts at rest, with no barrier or resonance calculated, and a negative one means that the step gives out energy. Single points in PySCF, in a triple-zeta basis with diffuse functions (quadruple zeta for CCSD(T)), on ωB97X-D3(BJ) structures, with a shared spin–orbit shift and, unless the value is vertical, zero-point energy. A member may never have been made. Each ion has the lowest form that any start reached. Other isomers weren't searched for, and may lie lower. Thresholds of attachment aren't checked against measurements."], "members": [{"member": "e⁻ + AsH2(tBu) → AsH2 + tBu⁻ (X = H)", "ωB97M-V": 2.52, "PBE0-D3(BJ)": 2.52, "r²SCAN-D4": 2.35, "B2GP-PLYP-D3(BJ)": 2.52, "CCSD(T)": 2.45}, {"member": "e⁻ + AsMe2(tBu) → AsMe2 + tBu⁻ (X = Me)", "ωB97M-V": 2.57, "PBE0-D3(BJ)": 2.54, "r²SCAN-D4": 2.36, "B2GP-PLYP-D3(BJ)": 2.57, "CCSD(T)": 2.54}, {"member": "e⁻ + As(tBu)Cl2 → AsCl2 + tBu⁻ (X = Cl)", "ωB97M-V": 2.61, "PBE0-D3(BJ)": 2.59, "r²SCAN-D4": 2.41, "B2GP-PLYP-D3(BJ)": 2.63, "CCSD(T)": 2.58}], "agreement": {"margin": 0.05, "all methods": {"on_each_member's_sign": {"agree": 3, "disagree": 0}, "on_each_pair's_order": {"agree": 1, "disagree": 0, "too_close_to_tell": 2}}, "PBE0-D3(BJ) against ωB97M-V": {"on_each_member's_sign": {"agree": 3, "disagree": 0}, "on_each_pair's_order": {"agree": 1, "disagree": 0, "too_close_to_tell": 2}, "mean_difference": -0.0167, "mean_absolute_difference_as_percent_of_the_mean_size": 0.6, "mean_absolute_difference_in_changes_between_members_as_percent_of_their_mean_size": 33.3}, "r²SCAN-D4 against ωB97M-V": {"on_each_member's_sign": {"agree": 3, "disagree": 0}, "on_each_pair's_order": {"agree": 1, "disagree": 0, "too_close_to_tell": 2}, "mean_difference": -0.193, "mean_absolute_difference_as_percent_of_the_mean_size": 7.5, "mean_absolute_difference_in_changes_between_members_as_percent_of_their_mean_size": 44.4}, "B2GP-PLYP-D3(BJ) against ωB97M-V": {"on_each_member's_sign": {"agree": 3, "disagree": 0}, "on_each_pair's_order": {"agree": 1, "disagree": 0, "too_close_to_tell": 2}, "mean_difference": 0.00667, "mean_absolute_difference_as_percent_of_the_mean_size": 0.3, "mean_absolute_difference_in_changes_between_members_as_percent_of_their_mean_size": 22.2}, "CCSD(T) against ωB97M-V": {"on_each_member's_sign": {"agree": 3, "disagree": 0}, "on_each_pair's_order": {"agree": 1, "disagree": 0, "too_close_to_tell": 2}, "mean_difference": -0.0433, "mean_absolute_difference_as_percent_of_the_mean_size": 1.7, "mean_absolute_difference_in_changes_between_members_as_percent_of_their_mean_size": 44.4}}}, {"quantity": "the threshold at 0 K of dissociative ionisation, in eV", "methods_and_checks": ["A threshold is the least energy that an electron has to bring for the parts at rest, with no barrier or resonance calculated, and a negative one means that the step gives out energy. Single points in PySCF, in a triple-zeta basis with diffuse functions (quadruple zeta for CCSD(T)), on ωB97X-D3(BJ) structures, with a shared spin–orbit shift and, unless the value is vertical, zero-point energy. A member may never have been made. Each ion has the lowest form that any start reached. Other isomers weren't searched for, and may lie lower. The check that follows covers only the members that are marked as within it. On 16 measured thresholds of dissociative ionisation (of halomethanes, three hydrides and three carbonyls), ωB97M-V is off by a mean of 0.25 eV (2.1%), which passes the limit of 3% that was set beforehand, as do its trends."], "members": [{"member": "e⁻ + AsH2(tBu) → AsH2⁺ + tBu + 2 e⁻ (X = H)", "ωB97M-V": 11.69, "PBE0-D3(BJ)": 11.77, "r²SCAN-D4": 11.79, "B2GP-PLYP-D3(BJ)": 11.73, "CCSD(T)": 11.78}, {"member": "e⁻ + AsMe2(tBu) → AsMe2⁺ + tBu + 2 e⁻ (X = Me)", "ωB97M-V": 10.2, "PBE0-D3(BJ)": 10.16, "r²SCAN-D4": 10.09, "B2GP-PLYP-D3(BJ)": 10.26, "CCSD(T)": 10.39}, {"member": "e⁻ + As(tBu)Cl2 → AsCl2⁺ + tBu + 2 e⁻ (X = Cl)", "ωB97M-V": 11.08, "PBE0-D3(BJ)": 11.01, "r²SCAN-D4": 10.84, "B2GP-PLYP-D3(BJ)": 11.09, "CCSD(T)": 11.17}], "agreement": {"margin": 0.05, "all methods": {"on_each_member's_sign": {"agree": 3, "disagree": 0}, "on_each_pair's_order": {"agree": 3, "disagree": 0}}, "PBE0-D3(BJ) against ωB97M-V": {"on_each_member's_sign": {"agree": 3, "disagree": 0}, "on_each_pair's_order": {"agree": 3, "disagree": 0}, "mean_difference": -0.01, "mean_absolute_difference_as_percent_of_the_mean_size": 0.6, "mean_absolute_difference_in_changes_between_members_as_percent_of_their_mean_size": 10.1}, "r²SCAN-D4 against ωB97M-V": {"on_each_member's_sign": {"agree": 3, "disagree": 0}, "on_each_pair's_order": {"agree": 3, "disagree": 0}, "mean_difference": -0.0833, "mean_absolute_difference_as_percent_of_the_mean_size": 1.4, "mean_absolute_difference_in_changes_between_members_as_percent_of_their_mean_size": 22.8}, "B2GP-PLYP-D3(BJ) against ωB97M-V": {"on_each_member's_sign": {"agree": 3, "disagree": 0}, "on_each_pair's_order": {"agree": 3, "disagree": 0}, "mean_difference": 0.0367, "mean_absolute_difference_as_percent_of_the_mean_size": 0.3, "mean_absolute_difference_in_changes_between_members_as_percent_of_their_mean_size": 3.4}, "CCSD(T) against ωB97M-V": {"on_each_member's_sign": {"agree": 3, "disagree": 0}, "on_each_pair's_order": {"agree": 3, "disagree": 0}, "mean_difference": 0.123, "mean_absolute_difference_as_percent_of_the_mean_size": 1.1, "mean_absolute_difference_in_changes_between_members_as_percent_of_their_mean_size": 6.7}}}, {"quantity": "the threshold at 0 K of dissociative attachment, with the electron on what remains, in eV", "methods_and_checks": ["A threshold is the least energy that an electron has to bring for the parts at rest, with no barrier or resonance calculated, and a negative one means that the step gives out energy. Single points in PySCF, in a triple-zeta basis with diffuse functions (quadruple zeta for CCSD(T)), on ωB97X-D3(BJ) structures, with a shared spin–orbit shift and, unless the value is vertical, zero-point energy. A member may never have been made. Each ion has the lowest form that any start reached. Other isomers weren't searched for, and may lie lower. Thresholds of attachment aren't checked against measurements."], "members": [{"member": "e⁻ + AsH2(tBu) → AsH2⁻ + tBu (X = H)", "ωB97M-V": 1.19, "PBE0-D3(BJ)": 1.11, "r²SCAN-D4": 0.96, "B2GP-PLYP-D3(BJ)": 1.26, "CCSD(T)": 1.21}, {"member": "e⁻ + AsMe2(tBu) → AsMe2⁻ + tBu (X = Me)", "ωB97M-V": 1.79, "PBE0-D3(BJ)": 1.73, "r²SCAN-D4": 1.56, "B2GP-PLYP-D3(BJ)": 1.83, "CCSD(T)": 1.82}, {"member": "e⁻ + As(tBu)Cl2 → AsCl2⁻ + tBu (X = Cl)", "note": "The methods disagree on the spin of AsCl2⁻: the triplet is lower in r²SCAN-D4, by up to 0.04 eV. The relaxed AsCl2⁻ is taken as the singlet in every method.", "ωB97M-V": 0.71, "PBE0-D3(BJ)": 0.69, "r²SCAN-D4": 0.57, "B2GP-PLYP-D3(BJ)": 0.79, "CCSD(T)": 0.77}], "agreement": {"margin": 0.05, "all methods": {"on_each_member's_sign": {"agree": 3, "disagree": 0}, "on_each_pair's_order": {"agree": 3, "disagree": 0}}, "PBE0-D3(BJ) against ωB97M-V": {"on_each_member's_sign": {"agree": 3, "disagree": 0}, "on_each_pair's_order": {"agree": 3, "disagree": 0}, "mean_difference": -0.0533, "mean_absolute_difference_as_percent_of_the_mean_size": 4.3, "mean_absolute_difference_in_changes_between_members_as_percent_of_their_mean_size": 5.6}, "r²SCAN-D4 against ωB97M-V": {"on_each_member's_sign": {"agree": 3, "disagree": 0}, "on_each_pair's_order": {"agree": 3, "disagree": 0}, "mean_difference": -0.2, "mean_absolute_difference_as_percent_of_the_mean_size": 16.3, "mean_absolute_difference_in_changes_between_members_as_percent_of_their_mean_size": 8.3}, "B2GP-PLYP-D3(BJ) against ωB97M-V": {"on_each_member's_sign": {"agree": 3, "disagree": 0}, "on_each_pair's_order": {"agree": 3, "disagree": 0}, "mean_difference": 0.0633, "mean_absolute_difference_as_percent_of_the_mean_size": 5.1, "mean_absolute_difference_in_changes_between_members_as_percent_of_their_mean_size": 3.7}, "CCSD(T) against ωB97M-V": {"on_each_member's_sign": {"agree": 3, "disagree": 0}, "on_each_pair's_order": {"agree": 3, "disagree": 0}, "mean_difference": 0.0367, "mean_absolute_difference_as_percent_of_the_mean_size": 3.0, "mean_absolute_difference_in_changes_between_members_as_percent_of_their_mean_size": 3.7}}}]}